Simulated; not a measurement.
{"formula": "NpF4", "space_group": "C2/c", "property": "orbital make-up of the electronic states", "method": {"name": "r²SCAN+U (U = 1 eV on Np), with Löwdin's projections of the states", "program": "dft", "known_error": "We haven't tested it with a U on an f shell, and without a U another choice of orbitals often changes a share by 10 to 60% of itself, and typically moves a centre by 0.1 eV, or by 0.3 for an early metal's d and 0.7 for a metal's p."}, "notes": ["The DFT code projects the states on free atoms' orbitals, made orthogonal by Löwdin's method, and our own script averages over energy, so counts and shares are approximate.", "A shell's centre is the mean energy of the middle 80% of its filled states, over all its element's atoms, and its marks are the means around their 10% and 90% points. Its count includes its share of the bonds, so a formally empty shell has one too.", "What a shell has below the lowest energy that is counted, as in the 2s bands of N, O and F, is left out, so its count can be short.", "Energies are from the valence-band top, and states are counted down to −12 eV. A shell may have gaps between its marks, so its centre is a mean and needn't be a level. Weight in a distant band can pull a mark far out, and the centre too.", "The U lowers the filled states of the shell that it acts on and raises the empty ones, so these figures depend on its size.", "In reality the 5f states of Np are much changed by spin–orbit coupling and by correlation, which are left out, so their figures are only a rough guide.", "The shares of the highest filled and the lowest empty state are means over any states that are degenerate with them. Those within 0.3 eV can differ, since a flatter band nearby can outweigh that state.", "The rest of the states lies in shells that aren't named, such as most elements' outer s, or in no orbital, as between the atoms. Most metals' empty p shells aren't projected on, so their neighbours' counts and shares take in part of that weight.", "The d shell of Np is wide enough to take in part of the neighbours' states, so its weight in the filled states can be too high.", "The remaining notes are on the crystal's structure and ground state.", "The ground state's moments on neptunium are the spins alone, without the orbital moments that spin–orbit coupling brings. The real moments on neptunium, and their order, may be quite different, or they may vanish.", "With spin–orbit coupling a gap in r²SCAN+U is usually too narrow, so it needn't be nearer the real one than the gap without.", "r²SCAN+U can choose the wrong magnetic order, or give one to a crystal that really has none."], "caution": "The crystal's structure or ground state is in some doubt; see the notes after the results.", "structure": {"cell": {"a": 12.696, "b": 10.828, "c": 8.333, "beta": 126.67}, "sites": [["Np", "4e", 0, 0.2151, 0.25], ["Np", "8f", 0.2059, 0.4277, 0.8314], ["F", "4c", 0.25, 0.25, 0], ["F", "4e", 0, 0.6016, 0.25], ["F", "8f", 0.1067, 0.2943, 0.5722], ["F", "8f", 0.1202, 0.0557, 0.4544], ["F", "8f", 0.1214, 0.3781, 0.2891], ["F", "8f", 0.1223, 0.1512, 0.1488], ["F", "8f", 0.2104, 0.4693, 0.1057]], "relaxed_in": "r²SCAN+U (U = 1 eV on Np)", "starting_structure": "a calculated one from the Materials Project"}, "values": {"filled_shells": {"Np 6d": {"electrons_per_atom": 1.1, "centre_eV": -4.43, "lower_mark_eV": -5.2, "upper_mark_eV": -3.1}, "Np 5f": {"electrons_per_atom": 3.5, "centre_eV": -0.8, "lower_mark_eV": -3.7, "upper_mark_eV": -0.1}, "F 2p": {"electrons_per_atom": 5.4, "centre_eV": -3.33, "lower_mark_eV": -4.9, "upper_mark_eV": -2.2}}, "shares_within_0.3_eV_of_the_valence_band_top_percent": {"Np 5f": 85, "F 2p": 13, "the rest": 1}, "shares_within_0.3_eV_of_the_conduction_band_bottom_percent": {"Np 5f": 92, "F 2p": 5, "Np 6d": 1, "the rest": 1}, "shares_of_the_highest_filled_state_percent": {"Np 5f": 82, "F 2p": 17, "the rest": 1}, "shares_of_the_lowest_empty_state_percent": {"Np 5f": 94, "F 2p": 4, "Np 6d": 1, "the rest": 1}}, "ground_state": {"method": "r²SCAN+U", "program": "dft", "energy_above_hull_meV_per_atom": 0, "magnetic_order": "antiferromagnetic", "kind_of_order_is_decided_in_this_method": false}, "notes_on_the_results": {"notes": ["The remaining notes are on the crystal's structure and ground state.", "The magnetic order is undecided, since the lowest states are too close to rank with confidence.", "The electrons with a U may settle in several states, and this is the lowest that a search found in this cell."]}, "run_times": {"this_property": ["r²SCAN+U single point with density of states (30 atoms, 4×4×4 k-mesh, 576-point k-mesh for the density of states, spin-polarised): 8.7 min on 16 vCPUs (AMD EPYC)."]}}